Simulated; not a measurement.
{"fragment": "Ru(OH)", "formula": "RuHO", "face": "RuAl(110)", "about": "Part of a network of reactions for the thermal atomic layer deposition of RuAl on itself. The slab was cut from the crystal at rev-vdW-DF2's lattice (a = 2.993 Å), and is 6.3 Å thick, with its lowest 50% of atoms held and Al and Ru outermost. In rev-vdW-DF2 its surface energy is 42% above that of the lowest face that was tried, (100), at chemical potentials midway between those of the film's equilibria with its two neighbouring solids. In rev-vdW-DF2's tests of this slab with Cl, CO and an adatom, a finer k-mesh than the energies' moved an energy of adsorption by up to 0.007 eV (0.4%), a wider cell (where the site was the same) by 0.01 eV (0.6%), and more held layers by 0.05 eV (2.7%), where the percentages are of those energies' mean size. The clean slab has no moment in rev-vdW-DF2, but r²SCAN+rVV10 has a magnetic state that is 1 meV an atom lower, which isn't used.", "method": "Plane-wave PAW DFT. rev-vdW-DF2 made the structures and vibrations, from starts that learned potentials proposed, and r²SCAN+rVV10, optB88-vdW and RPBE are single points on those structures. optB88-vdW is close kin to rev-vdW-DF2, so their agreement shows little, and RPBE has no dispersion, so it binds large fragments too weakly. A star marks what is adsorbed. Each fragment is alone in its cell on a clean face, where a film that grows is crowded and rough. Energies are electronic, with no zero-point energy unless they say so. The slab is Al32Ru32, with its lowest 32 atoms held, in a cell of 1.01 nm² by 22.5 Å, with a dipole correction. Its k-mesh is 2×2 shifted for structures and 3×3 for energies, which are extrapolated from a Gaussian smearing of 0.2 eV. Each energy had a search for lower electronic states. rev-vdW-DF2's also tested for a magnet, and the other methods have spin only where it found one. Free molecules and solids were relaxed in rev-vdW-DF2 too, in cells and meshes of their own, and each method has one cutoff for them and the slab. Atoms count as bonded within 1.22 times the sum of their covalent radii plus 0.1 Å, and hollows of different stacking aren't told apart. Wavenumbers are with the slab held still, so by the reduced mass the stretch of a bond to one of its atoms is too low, by up to about half where that atom is much the lighter.", "search": "The learned potential PET-MAD relaxed 40 starts, which were made by docking it at random sites. It then tried 16 changes to the lowest. Another learned potential relaxed 96 more starts. DFT relaxed 5 of the proposed structures.", "known_errors": ["Against 9 binding energies of H, O and small molecules on Ru, Rh and Ir, derived from measurements, the mean absolute error was 0.33 eV (29% of the mean size) in rev-vdW-DF2, 0.49 (43%) in r²SCAN+rVV10, 0.33 (29%) in optB88-vdW and 0.29 (25%) in RPBE. In rev-vdW-DF2, all of them were too strong. RPBE's error is mostly that of NH₃ and two alkanes, which it binds too weakly or not at all. In rev-vdW-DF2, 7 differences between them of over 0.2 eV (0.61 on average) were 25% off, and 100% had the right sign. So rev-vdW-DF2 missed our pass mark (0.2 eV and 25%, with differences under 50% off and 85% right in sign). Trends between faces are barely tested. No measured case had a halogen, a precursor or a large ligand, or was on Mo or a compound.", "In all 26 whole reactions that were checked against tabulated enthalpies (of metal halides, carbonyls and RuO₄), all four methods put the way from the gaseous precursor to the film too far uphill, by a mean 1.6 to 1.9 eV a molecule (47% to 57% of the mean size). Their spread doesn't show this error, and how it's shared among the steps is unknown.", "A random 75 early fragments were searched again, about three times as hard and from another seed. In rev-vdW-DF2 that found a state over 0.1 eV lower (3% of a mean formation energy) in 6 of them, by at most 0.8 eV. The larger ones among them had had about 50 to 65 starts on PET-MAD, where later ones have 112."], "first_starts_that_became_something_else_on_PET-MAD": {"Ru* + OH*": 8}, "formation_energy_eV": {"reaction": "Ru(solid) + H2O(g) → Ru(OH)* + 0.5 H2(g)", "rev-vdW-DF2": 0.68, "r²SCAN+rVV10": 0.68, "optB88-vdW": 0.58, "RPBE": 0.78, "range": "0.20 eV, 29% of their mean size (0.10 eV without RPBE)", "signs": "agree"}, "in_rev-vdW-DF2": {"bonded": "Ru to 2 Al and 2 Ru", "bonds_to_the_slab_Å": {"Ru1–Ru(s)": [2.34, 2.34], "Ru1–Al(s)": [2.62, 2.69]}, "own_bonds_Å": {"Ru1–O2": 1.89, "O2–H3": 0.97}, "bader_charge_e": -0.66, "bader_charges_e": {"Ru1": -0.21, "O2": -1.01, "H3": 0.56}, "work_function_eV": {"clean": 4.91, "with_it": 5.05}, "d_band_centre_of_the_bonded_atoms_when_clean_eV": -0.83, "largest_move_of_a_slab_atom_Å": 0.16, "wavenumbers_cm-1": "52 77 110 124 156 200 590 640 3675", "poses_and_their_eV_above_it_on_the_structures_mesh": [["Ru to 2 Al and 2 Ru", 0.0], ["Ru to 2 Al and 2 Ru; O to 1 Al", 0.31]], "structure_Å": "Ru1 0.00 0.00 1.64; O2 -0.40 0.29 3.46; H3 -1.16 0.83 3.76; Al(s) -1.74 1.23 0.13; Al(s) 1.81 -1.28 0.10; Ru(s) 0.97 1.27 -0.08; Ru(s) -0.87 -1.33 -0.08"}, "run_times": ["a search for a fragment's poses with the learned potential PET-MAD (67 atoms): 150 s on 16 vCPUs (AMD EPYC).", "relaxations with a learned potential, and not DFT (67 atoms): 15 s on one shared H100.", "rev-vdW-DF2 relaxation of a slab, 6 runs (64 to 67 atoms): 22 to 286 s each on 16 vCPUs (AMD EPYC, Intel Xeon).", "rev-vdW-DF2 single point on a slab, with a search for lower electronic states, 3 runs (64 to 67 atoms): 40 to 640 s each on 16 vCPUs (Intel Xeon).", "r²SCAN+rVV10 single point on a slab, with a search for lower electronic states, 2 runs (64 to 67 atoms): 60 to 75 s each on 16 vCPUs (AMD EPYC).", "optB88-vdW single point on a slab, with a search for lower electronic states, 2 runs (64 to 67 atoms): 49 to 61 s each on 16 vCPUs (Intel Xeon).", "RPBE single point on a slab, with a search for lower electronic states, 2 runs (64 to 67 atoms): 22 to 29 s each on 16 vCPUs (AMD EPYC, Intel Xeon).", "rev-vdW-DF2 force constants of an adsorbate by finite differences in the DFT code (67 atoms): 306 s on 16 vCPUs (Intel Xeon)."]}